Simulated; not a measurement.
{"formula": "Mn2P2O7", "space_group": "P2_1/c", "property": "altermagnetism and spin splitting", "method": {"name": "r²SCAN+U (U = 1.7 eV on Mn)", "program": "dft", "known_error": "Its classing of a given order agreed with a second analysis for all 137 antiferromagnets in our tests, so it is as sure as the calculated order and structure."}, "notes": ["The remaining notes are on the crystal's structure and ground state.", "In our tests on oxides of divalent Mn or Ni, the gap in r²SCAN with a U was mostly too narrow, by up to 1.8 eV.", "r²SCAN+U can choose the wrong magnetic order, or give one to a crystal that really has none."], "structure": {"cell": {"a": 4.547, "b": 10.328, "c": 5.407, "beta": 97.12}, "sites": [["Mn", "4e", 0.3975, 0.1534, 0.5899], ["P", "4e", 0.1418, 0.6103, 0.35], ["O", "2a", 0, 0, 0], ["O", "4e", 0.1133, 0.1977, 0.2533], ["O", "4e", 0.2878, 0.5442, 0.1438], ["O", "4e", 0.3703, 0.6781, 0.5357]], "relaxed_in": "r²SCAN+U (U = 1.7 eV on Mn)", "starting_structure": "a calculated one from the Alexandria database"}, "values": {"is_altermagnet": false, "largest_spin_moment_within_a_sphere_μB": 4.25, "best_other_order_less_best_altermagnet_meV_per_magnetic_atom": -1.9}, "ground_state": {"method": "r²SCAN+U", "program": "dft", "energy_above_hull_meV_per_atom": 0, "magnetic_order": "antiferromagnetic"}, "notes_on_the_results": {"notes": ["In the calculated order, spins are parallel out to 3.48 Å, and opposed in all of the Mn–Mn pairs at 4.55 Å and in all at 4.82 Å. The real crystal's pattern can be another.", "It isn't an altermagnet, since a translation takes one spin's atoms to the other's, which makes the two spins' bands the same at every k-point. Of the orders that were searched, the best altermagnet lies 1.9 meV per Mn higher. That compares the best order of each sort on the structure and k-points of the search's rougher runs, and so leaves out what each gains by relaxing."]}}